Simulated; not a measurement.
{"fragment": "O", "formula": "O", "face": "β-Mo₂N(001)", "about": "Part of a network of reactions for the thermal atomic layer deposition of Mo2N on itself. The slab was cut from the crystal at rev-vdW-DF2's lattice (a = 4.244, c = 7.987 Å), and is 10.3 Å thick, with its lowest 67% of atoms held and Mo and N outermost. In rev-vdW-DF2 it had the lowest surface energy of 12 endings with the film's own formula, of 8 low-index faces that aren't polar, each in its smallest cell. In rev-vdW-DF2's tests of this slab with Cl, CO and an adatom, a finer k-mesh than the energies' moved an energy of adsorption by up to 0.03 eV (1.3%), a wider cell (where the site was the same) by 0.01 eV (0.4%), and more held layers by 0.01 eV (0.6%), where the percentages are of those energies' mean size. In rev-vdW-DF2 3.5% of the bulk crystal's phonon modes are imaginary, down to 125i cm⁻¹, so it may distort, though this slab didn't. By that functional's static energies this ending would take up more N wherever the film is stable, so a lone fragment here binds to a face that would probably be partly covered. Vibrations are taken on a rigid slab, so by the reduced mass the stretch of a bond to one of its N, other than H's, can be a quarter or more too low. The film is taken to be this form of the crystal, though it may grow in another, or be amorphous.", "method": "Plane-wave PAW DFT. rev-vdW-DF2 made the structures and vibrations, from starts that learned potentials proposed, and r²SCAN+rVV10, optB88-vdW and RPBE are single points on those structures. optB88-vdW is close kin to rev-vdW-DF2, so their agreement shows little, and RPBE has no dispersion, so it binds large fragments too weakly. A star marks what is adsorbed. Each fragment is alone in its cell on a clean face, where a film that grows is crowded and rough. Energies are electronic, with no zero-point energy unless they say so. The slab is Mo72N36, with its lowest 72 atoms held, in a cell of 1.08 nm² by 25 Å, with a dipole correction. Its k-mesh is 2×2 shifted for structures and 3×3 shifted for energies, which are extrapolated from a Gaussian smearing of 0.2 eV. Each energy had a search for lower electronic states. rev-vdW-DF2's also tested for a magnet, and the other methods have spin only where it found one. Free molecules and solids were relaxed in rev-vdW-DF2 too, in cells and meshes of their own, and each method has one cutoff for them and the slab. Atoms count as bonded within 1.22 times the sum of their covalent radii plus 0.1 Å, and hollows of different stacking aren't told apart. Wavenumbers are with the slab held still, so by the reduced mass the stretch of a bond to one of its atoms is too low, by up to about half where that atom is much the lighter.", "search": "The learned potential PET-MAD relaxed 32 starts, which were made by docking it at random sites. Another learned potential relaxed 48 more starts. DFT relaxed 4 of the proposed structures.", "known_errors": ["Against 9 binding energies of H, O and small molecules on Ru, Rh and Ir, derived from measurements, the mean absolute error was 0.33 eV (29% of the mean size) in rev-vdW-DF2, 0.49 (43%) in r²SCAN+rVV10, 0.33 (29%) in optB88-vdW and 0.29 (25%) in RPBE. In rev-vdW-DF2, all of them were too strong. RPBE's error is mostly that of NH₃ and two alkanes, which it binds too weakly or not at all. In rev-vdW-DF2, 7 differences between them of over 0.2 eV (0.61 on average) were 25% off, and 100% had the right sign. So rev-vdW-DF2 missed our pass mark (0.2 eV and 25%, with differences under 50% off and 85% right in sign). Trends between faces are barely tested. No measured case had a halogen, a precursor or a large ligand, or was on Mo or a compound.", "A random 75 early fragments were searched again, about three times as hard and from another seed. In rev-vdW-DF2 that found a state over 0.1 eV lower (3% of a mean formation energy) in 6 of them, by at most 0.8 eV. The larger ones among them had had about 50 to 65 starts on PET-MAD, where later ones have 112."], "formation_energy_eV": {"reaction": "H2O(g) → O* + H2(g)", "rev-vdW-DF2": -0.9, "r²SCAN+rVV10": -0.9, "optB88-vdW": -1.0, "RPBE": -0.46, "range": "0.54 eV, 66% of their mean size (0.10 eV without RPBE)", "signs": "agree"}, "in_rev-vdW-DF2": {"bonded": "O to 3 Mo", "bonds_to_the_slab_Å": {"O1–Mo(s)": [1.99, 2.24, 2.25]}, "bader_charge_e": -1.05, "work_function_eV": {"clean": 4.15, "with_it": 4.22}, "d_band_centre_of_the_bonded_atoms_when_clean_eV": -0.32, "largest_move_of_a_slab_atom_Å": 0.23, "wavenumbers_cm-1": "252 262 475", "poses_and_their_eV_above_it_on_the_structures_mesh": [["O to 3 Mo", 0.0], ["O to 1 Mo", 0.14]], "structure_Å": "O1 0.00 0.00 0.88; Mo(s) 1.13 1.14 -0.30; Mo(s) -1.67 1.02 -0.24; Mo(s) 1.00 -1.67 -0.23"}, "run_times": ["a search for a fragment's poses with the learned potential PET-MAD (109 atoms): 321 s on 16 vCPUs (Intel Xeon).", "relaxations with a learned potential, and not DFT (109 atoms): 6 s on one shared H100.", "rev-vdW-DF2 relaxation of a slab, 5 runs (108 to 109 atoms): 56 to 241 s each on 16 vCPUs (AMD EPYC, Intel Xeon).", "rev-vdW-DF2 single point on a slab, with a search for lower electronic states, 3 runs (108 to 109 atoms): 35 to 962 s each on 16 vCPUs (AMD EPYC, Intel Xeon).", "r²SCAN+rVV10 single point on a slab, with a search for lower electronic states, 2 runs (108 to 109 atoms): 308 to 332 s each on 16 vCPUs (Intel Xeon).", "optB88-vdW single point on a slab, with a search for lower electronic states, 2 runs (108 to 109 atoms): 64 to 247 s each on 16 vCPUs (AMD EPYC, Intel Xeon).", "RPBE single point on a slab, with a search for lower electronic states, 2 runs (108 to 109 atoms): 70 to 180 s each on 16 vCPUs (Intel Xeon).", "rev-vdW-DF2 force constants of an adsorbate by finite differences in the DFT code (109 atoms): 451 s on 16 vCPUs (Intel Xeon)."]}